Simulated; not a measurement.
{"formula": "Sc2CuAl3", "space_group": "P6_3/mmc", "property": "plasma frequency and Fermi velocity", "method": {"name": "r²SCAN", "program": "The DFT code and BoltzTraP2 26.3.1", "known_error": "In our tests on 28 metals, its plasma frequencies missed the measured ones by 13% in the median and were mostly too high, most of all in the magnets Fe and FeSn, at 1.7 and 2.6 times the measured."}, "notes": ["BoltzTraP2 interpolated the bands from 1368 irreducible k-points. The sums over the Fermi surface are at 300 K, without spin–orbit coupling. The plasma frequency is Drude's, unscreened. All electrons are taken to have one mean free path λ, which isn't calculated. Correlations that make electrons heavier are left out."], "caution": "The crystal's structure or ground state is in some doubt; see the notes after the results.", "structure": {"cell": {"a": 5.327, "c": 8.307}, "sites": [["Sc", "4f", "1/3", "2/3", 0.0665], ["Cu", "2a", 0, 0, 0], ["Al", "6h", 0.8321, 0.6642, 0.25]], "relaxed_in": "r²SCAN", "starting_structure": "a calculated one from the Alexandria database"}, "values": {"plasma_frequency_eV": 3.55, "rms_fermi_velocity_1e5_m_per_s": 3.58, "resistivity_times_mean_free_path_1e-16_ohm_m2": 14.9, "lowest_plasma_frequency_eV": 3.42, "highest_plasma_frequency_eV": 3.8, "resistivity_times_mean_free_path_along_best_axis_1e-16_ohm_m2": 12.9, "resistivity_times_mean_free_path_along_worst_axis_1e-16_ohm_m2": 16.2}, "ground_state": {"method": "r²SCAN", "program": "dft", "energy_above_hull_meV_per_atom": 6, "magnetic_order": "none"}, "notes_on_the_results": {"notes": ["The plasma frequency is 3.42 eV in the ab plane and 3.80 along c, with a root mean square of 3.55. On their own k-mesh, these sums have 0.64 states per eV and atom at the Fermi level.", "The resistivity times λ is 16.2 × 10⁻¹⁶ Ω m² in the ab plane and 12.9 along c, with a harmonic mean of 14.9.", "The remaining notes are on the crystal's structure and ground state.", "The crystal lies 6 meV per atom above another structure of this formula, one from our own calculations in space group R-3m."]}, "run_times": {"this_property": ["r²SCAN single point with band energies (12 atoms, 320 k-points, bands at 48 k-points): 17 s on 4 vCPUs (AMD EPYC).", "r²SCAN single point with band energies, 8 runs (12 atoms, 320 k-points): from 7 s (bands at 198 k-points) to 25 s (bands at 1,368 k-points) on 16 vCPUs (AMD EPYC), summing to 1.8 min.", "BoltzTraP2, band interpolation and Boltzmann transport, 5 runs (12 atoms, 7 bands): from 3 s (198 irreducible k-points) to 16 s (1,368 irreducible k-points) on 4 vCPUs (AMD EPYC), summing to 34 s.", "Together these used 33 vCPU-minutes."]}}